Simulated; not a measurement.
{"formula": "La5YCu6", "space_group": "Immm", "property": "electric field gradients and quadrupole couplings", "method": {"name": "r²SCAN", "program": "dft", "known_error": "In our tests on 74 crystals, 83 quadrupole couplings of various elements lay typically 10% from the measured ones, and within 25% four times in five, though small ones can be far off."}, "notes": ["The gradients are for atoms at rest. Vzz is the tensor's principal value of largest size. A coupling is the size of eQVzz/h, for the isotope's tabulated quadrupole moment Q (Stone, IAEA, INDC(NDS)-0833, 2021). A site's number counts its element's sites in the structure's order.", "At La1, La2, La3 and Y, a coarser mesh of k-points may change the gradient by up to a quarter, or by 0.04 × 10²¹ V/m² where it is small."], "caution": "Some of these results are doubtful; see the notes after them.", "values": {"sites": {"La1": {"Vzz_1e21_V_per_m2": -7.08, "asymmetry": 0.02, "isotope": "139La", "quadrupole_coupling_size_MHz": 35.2, "highest_NQR_line_MHz": 7.55}, "La2": {"Vzz_1e21_V_per_m2": 3.02, "asymmetry": 0.2, "isotope": "139La", "quadrupole_coupling_size_MHz": 15.0, "highest_NQR_line_MHz": 3.21}, "La3": {"Vzz_1e21_V_per_m2": -1.07, "asymmetry": 0.52, "isotope": "139La", "quadrupole_coupling_size_MHz": 5.32, "highest_NQR_line_MHz": 1.11}, "Y": {"Vzz_1e21_V_per_m2": 1.72, "asymmetry": 0.48}, "Cu1": {"Vzz_1e21_V_per_m2": 1.32, "asymmetry": 0.34, "Vzz_axis": "along c", "isotope": "63Cu", "quadrupole_coupling_size_MHz": 7.0, "highest_NQR_line_MHz": 3.57}, "Cu2": {"Vzz_1e21_V_per_m2": -0.73, "asymmetry": 0.84, "Vzz_axis": "along its bonds to La and Y", "isotope": "63Cu", "quadrupole_coupling_size_MHz": 3.88, "highest_NQR_line_MHz": 2.16}}}, "structure": {"cell": {"a": 5.103, "b": 7.232, "c": 15.374}, "sites": [["La", "2a", 0, 0, 0], ["La", "4i", 0, 0, 0.3297], ["La", "4j", 0.5, 0, 0.1642], ["Y", "2d", 0.5, 0, 0.5], ["Cu", "4h", 0, 0.2207, 0.5], ["Cu", "8l", 0, 0.2655, 0.1597]], "relaxed_in": "r²SCAN", "starting_structure": "a calculated one from the Alexandria database"}, "ground_state": {"method": "r²SCAN", "program": "dft", "energy_above_hull_meV_per_atom": 50, "magnetic_order": "none"}, "notes_on_the_results": {"notes": ["At Cu1, a coarser mesh of k-points changes the gradient by 10%.", "At Cu2, a coarser mesh of k-points changes the gradient by 16%.", "By Löwdin's projections, Cu1's d orbitals hold 9.70 electrons, and dxy + dx²−y² − (dxz + dyz)/2 − dz² is 0.00, with z along the axis of Vzz; Cu2's d orbitals hold 9.69 electrons, and dxy + dx²−y² − (dxz + dyz)/2 − dz² is 0.00, with z along the axis of Vzz. These counts move charge from anions to cations, so they compare only between sites with like neighbours, and to about 0.03 electron. A positive imbalance makes Vzz more positive, but uneven p orbitals, which aren't counted, often outweigh it.", "Where the asymmetry is near 1, Vzz's sign and axis say little."]}, "run_times": {"this_property": ["r²SCAN single point with electric field gradients, 2 runs (12 atoms): 14 s (320 k-points) and 22 s (648 k-points) on 16 vCPUs (AMD EPYC).", "r²SCAN single point (12 atoms, 320 k-points): 21 s on 16 vCPUs (AMD EPYC).", "Together these used 15 vCPU-minutes."]}}